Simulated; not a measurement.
{"formula": "Ca2MnO4", "space_group": "Cmce", "property": "orbital make-up of the electronic states", "method": {"name": "r²SCAN+U (U = 1.7 eV on Mn), with Löwdin's projections of the states", "program": "our DFT code", "known_error": "In our tests on eleven compounds of Cr to Ni, VASP's U, which acts on other orbitals than our DFT code's, gave the d states 1 to 9 points more of the valence edge, in one made the lowest empty state another band's, and moved the d states' centre up by up to 0.4 eV and the anion's p down by up to 0.6 in the five where those were compared, while another choice of orbitals often changes a share by 10 to 60% of itself."}, "notes": ["Our DFT code projects the states on free atoms' orbitals, made orthogonal by Löwdin's method, and our own script averages over energy, so counts and shares are approximate.", "A shell's centre is the mean energy of the middle 80% of its filled states, over all its element's atoms, and its marks are the means around their 10% and 90% points. Its count includes its share of the bonds, so a formally empty shell has one too.", "What a shell has below the lowest energy that is counted, as in the 2s bands of N, O and F, is left out, so its count can be short.", "Energies are from the valence-band top, and states are counted down to −12 eV. A shell may have gaps between its marks, so its centre is a mean and needn't be a level. Weight in a distant band can pull a mark far out, and the centre too.", "The U lowers the filled states of the shell that it acts on and raises the empty ones, so these figures depend on its size.", "The shares of the highest filled and the lowest empty state are means over any states that are degenerate with them. Those within 0.3 eV can differ, since a flatter band nearby can outweigh that state.", "The rest of the states lies in shells that aren't named, such as most elements' outer s, or in no orbital, as between the atoms. Most metals' empty p shells aren't projected on, so their neighbours' counts and shares take in part of that weight.", "The empty d shell of Ca is projected on for the shares, and not for the counts.", "The d shell of Ca is wide enough to take in part of the neighbours' states, so its weight in the filled states can be too high.", "The remaining notes are on the crystal's structure and ground state.", "In our tests on oxides, the gap in r²SCAN with a U missed measured ones by 0.5 eV on average, and was about as often too wide as too narrow.", "r²SCAN+U can choose the wrong magnetic order, or give one to a crystal that really has none."], "values": {"filled_shells": {"Mn 3d": {"electrons_per_atom": 4.8, "centre_eV": -3.82, "lower_mark_eV": -5.5, "upper_mark_eV": -0.8}, "O 2p": {"electrons_per_atom": 5.2, "centre_eV": -1.99, "lower_mark_eV": -4.8, "upper_mark_eV": -0.4}}, "shares_within_0.3_eV_of_the_valence_band_top_percent": {"O 2p": 89, "Mn 3d": 6, "Ca 3d": 3, "the rest": 1}, "shares_within_0.3_eV_of_the_conduction_band_bottom_percent": {"Mn 3d": 80, "O 2p": 10, "Ca 3d": 1, "the rest": 9}, "shares_of_the_highest_filled_state_percent": {"O 2p": 94, "Mn 3d": 3, "Ca 3d": 2, "the rest": 1}, "shares_of_the_lowest_empty_state_percent": {"Mn 3d": 85, "O 2p": 4, "Ca 3d": 1, "the rest": 9}}, "structure": {"cell": {"a": 12.068, "b": 5.169, "c": 5.169}, "sites": [["Ca", "8d", 0.3514, 0, 0], ["Mn", "4a", 0, 0, 0], ["O", "8d", 0.161, 0, 0], ["O", "8f", 0, 0.2053, 0.2947]], "relaxed_in": "r²SCAN+U (U = 1.7 eV on Mn)", "starting_structure": "a calculated one from the Open Quantum Materials Database"}, "ground_state": {"method": "r²SCAN+U", "program": "our DFT code", "energy_above_hull_meV_per_atom": 0, "magnetic_order": "antiferromagnetic"}, "run_times": {"this_property": ["Our DFT code, r²SCAN+U single point with density of states, 2 runs (14 atoms, 180 k-points, 1,584-point k-mesh for the density of states, spin-polarised): 52 to 59 s each on 16 vCPUs (AMD EPYC).", "Of these, the runs added for the analysis of the shells (methods run: r²SCAN+U) used 14 vCPU-minutes.", "Of these, the runs added for the analysis of the band edges (methods run: r²SCAN+U) used 16 vCPU-minutes.", "A calculation may also rest on runs that weren't added for it."]}}